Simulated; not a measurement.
{"film": "HfSi", "face": "HfSi(210)", "precursor": "Hf(N(CH3)2)4", "co_reactants": ["SiH2Cl2"], "about": "A calculated cycle of thermal atomic layer deposition (ALD), in growth on one face of the film itself, so it says nothing of nucleation on another material. Its values are calculated, and use a measurement only where they say so. The precursor and the process may never have been tried, and volatility wasn't calculated. * marks an adsorbed species, (g) a gas and (s) a solid. Formulas show which atoms are joined, and no multiple bonds.", "caveat": "In rev-vdW-DF2's tests of this slab with Cl, CO and an adatom, a finer k-mesh than the energies' moved an energy of adsorption by up to 0.004 eV (0.2%), a wider cell (where the site was the same) by 0.009 eV (0.5%), and more held layers by 0.07 eV (4.1%), where the percentages are of those energies' mean size.", "series": ["Thermal ALD on HfSi(210) with SiH2Cl2, in which the metal's precursor changes", "Thermal ALD on HfSi(210) from Hf(N(CH3)2)4, in which the co-reactant changes", "Thermal ALD from Hf(N(CH3)2)4 and SiH2Cl2, in which the film or its face changes"], "conditions": "Hf(N(CH3)2)4 at 10 Pa for 2 s, then SiH2Cl2 at 100 Pa for 10 s, each followed by 5 s in vacuum.", "method": {"slab": "The slab was cut from the crystal at rev-vdW-DF2's lattice (a = 6.878, b = 3.778, c = 5.234 Å), and is 6.0 Å thick, with its lowest 42% of atoms held and Si outermost. In rev-vdW-DF2 it had the lowest surface energy of 39 endings of 9 low-index faces that aren't polar, each in its smallest cell, at chemical potentials midway between those of the film's equilibria with its two neighbouring solids.", "dft": "Plane-wave PAW DFT in our DFT code. Each adsorbed fragment and each step was calculated alone on a slab about 11 to 14 Å wide. Learned potentials proposed poses and paths, and rev-vdW-DF2 gave the structures and the adsorbates' harmonic vibrations. r²SCAN+rVV10, optB88-vdW and RPBE are single points on those. optB88-vdW is close kin to rev-vdW-DF2, so their agreement shows little. RPBE has no dispersion, and can leave a molecule unbound on those structures, which acts as a false barrier to its landing, so its kinetics means little for bulky precursors.", "network": "The steps were listed by rule: the loss of each ligand, the scissions of small fragments, chosen transfers of H and of ligands, and the ways to volatile products. A step outside that list may be faster. A metal complex or silane that any of our cycles doses is taken only in the pose in which it lands, even where a step makes it on the face. Some have a form that is lower by 0.2 to about 2 eV, so such a step can be far too slow. A larger ligand breaks down only by the one or two routes that a rough search with the learned potential PET-MAD found easiest, and takes H in one order. That choice matters: for one Ru precursor, adding other cycles' carbon fragments cut the growth 7 to 600 times, and the precursor's own deposition thousands of times.", "rates": "Harmonic transition-state theory, on the adsorbates' own modes less a saddle's lowest, with those under 50 cm⁻¹ raised to that, and ideal gases with their full entropy. There's no tunnelling, and equivalent paths count once. Diffusion and a molecule's landing in its adsorbed state are assumed to have no barrier. An atom joins or leaves a solid, with no barrier, as a bare adatom. On a flat face a lone one usually lies well above the solid, so the last ligand may leave more easily at a real step or island. A metal atom can also do so with one of the face's O, as at a kink, and in a further run with one halogen. Either can give etching, which may or may not be real. Where DFT's layers of a compound film's own elements, or of Al or Zn, gather into islands, atoms also pass straight between those and the solids, which can speed etching as well as growth, though a step's values are a lone adatom's. Other atoms first have to leave theirs.", "simulation": "Our own mean-field rate equations, with 15 sites a nm² and nothing fitted to measurements, ran from the clean face for up to 100 cycles. Residues can go on building up for thousands, so even a growth that isn't marked as still changing may later fall, or stop. By-products never return, one with a metal, Si or B but no C or H leaves no faster than its vapour pressure in that functional allows (where it isn't also a reactant, and the calculated solids and 100 Pa of O2 can make it up; RPBE's is often many powers of ten above the others', and can give false etching), and the face keeps its structure. In a cycle, residues stay on top and block the face, and a solid that their chemical potentials favour is only noted. The precursor was also run by itself, on the steps that all its cycles on this face share, and once more with its metal's carbides, nitrides, oxides and phosphides free to grow and one atomic layer of the film within reach. Any carbon of its own can also become graphite, with no barrier, in a third such run, and in no other. In those three its own O, and its N except on a nitride, are crowded as its other fragments are. No other solid has a surface of its own, so the model can miss the growth of an oxide that ends a real window. The cycles ended sooner only where they repeated exactly, or were very slow to integrate. Any others are marked as still changing if their deposit varied by over 5% plus 0.005 atoms a nm² in the last 30, unless they swing. A swing's mean can depend on the time steps. The metal and each calculated compound of the film's two elements can grow, with no barrier to nucleation or to mixing, though a bare metal atom reaches a compound only through its pure solid, and one atomic layer of the earlier film can react in each cycle, or in the whole of a reactant's run by itself. Many windows rest on that depth. Si or B that nothing takes up stays adsorbed, so its dose limits itself by assumption. Bare foreign adatoms that are under 1e-20 a site name no solid, unless the face also holds islands of them, or bare carbon chains.", "crowding": "A fragment's binding weakens as in DFT's layers of it, or of one with the same two or more atoms other than H, and steeply beyond the densest, which a small cell can make too sharp for a large ligand. Any other, and NH3, is raised by the layer's spreading pressure times its van der Waals footprint, and if it's volatile by at most its binding. Any attraction in DFT's layers is left out, unless single atoms gather into islands. A gas with a calculated vapour pressure counts as volatile above 1e-4 Pa, a sharp switch that can itself start or stop the growth. Only this cycle's own layers lend their curves, so another cycle on this face may crowd the same fragment differently. A molecule that may lie on top of the layer takes almost no room, so one that evaporates slowly can pile up past a layer. A metal complex's saddle is raised as its reactants are, and any other by the mean of its two sides. There are no hydrogen bonds between unlike species, so NH3 and H2O are hindered too much. In 5678 of our rev-vdW-DF2 calculations of a fragment or a saddle in a layer of another, made after this rule was chosen, the mean rise was 0.52 eV, and 0.80 eV by this rule, whose mean error was 0.50 eV (77% of the rises' mean size). 40% of those layers were of O, CO, Cl or F, and 75% on pure metals. A full layer can jam, since a step's products need their whole size in it, which can give a false lack of growth. Growth can be very sensitive to those sizes: making one residue 7% smaller cut one cycle's a hundredfold, and giving fragments that differ only in H their own sizes, in place of one, moved some onsets by over 200 K, in several functionals alike. The model also assumes that H crowds only H, that bare metal atoms crowd only each other, that a co-reactant's own O, N, halogen, Si, B, Al or Zn species crowd only each other (but for O beside a halide or oxide precursor), and that all the rest crowd each other. In DFT's layers those groups do crowd each other. The assumption stands in for a real layer's defects and for reactions on top of it, so the groups' amounts can add up to more than a real face holds. One further run has a single group. Where a layer was calculated in two cells, and its lone fragment binds more strongly in the wider one than in the narrower, that gain is left out, as is any smaller repulsion."}, "checks_against_measurements": ["This model missed our pass mark against published processes (70% of each outcome right, and temperatures within 50 K, better than guessing their median and 75% in order). So did an earlier version, whose cases guided its changes. It ran at its own doses, on flat faces, and is fitted to no case, but wasn't built blind to any. Growth counted, self-limited or not, at any temperature that the paper tried, unless one foreign solid stayed favoured. The figures are rev-vdW-DF2's. Its new cases are too few for a pass. Of 6 processes that grew the metal, it grew it in 3, but all of those are just old cases with one more dose. In 6 that grew an oxide or a nitride, it grew no metal, but nothing else either. For 7 precursors, its temperatures of decomposition were a mean 219 K from the published ones (42% of the absolute temperature; +162 K with its sign), or 120 K (23%; +40 K) if their carbon can become graphite, against 85 K for guessing their median. Many of the published ones are only upper bounds, and one is disputed. On the old cases, which are no test of the changes, it grew the metal in 19 of the 24 that did (RPBE in 4, and rev-vdW-DF2 in 2 if every adsorbate crowds every other), and wrongly in 3 of the 11 that didn't. It was off by 78 K (16%; +58 K) in 18 lowest reported temperatures of growth, against 47 K for guessing, and by 267 K (50%; +255 K) in 8 of decomposition, or 126 K (24%; +37 K) with graphite, against 86 K. Temperatures outside 50 to 650 °C count as those ends, and without graphite 9 of the 15 precursors didn't decompose below 650 °C. Most of the processes that grew the metal burn the ligands of Ru, Rh or Ir, and none confirms the model's growth from a chloride, or of a silicide or an aluminide.", "The model also missed our pass mark on published processes for Co, Cu, Ni, Pt, W and four nitrides, with no silicide or aluminide among them. They were listed beforehand, but the model was then changed after runs on closely related cycles, and a few weren't calculated. In rev-vdW-DF2 it grew the metal in 13 of 15 that did (7 if every adsorbate crowds every other, and 4 in RPBE), though two of those were only a Cu precursor's own decomposition. The count stayed at 13 until more of nitrogen's steps were added, which made it 14, but that came after these results had been seen, so the gain is no test. It grew the metal in just 2 of 12 more that had been set aside as poorer tests. It grew a conducting nitride in 2 of 10 that did, and only from 450 °C. Of 28 that gave an oxide, another nitride or nothing, it wrongly grew the conductor in 11 (4 with that crowding), and nothing in 14. With O₂ or O₃ as the only co-reactant, all 12 processes of Co, Cu, Ni and W really gave oxides, but it gave the metal in 7. It was off by a mean 122 K (23% of the absolute temperature; +89 K with its sign) in 11 lowest reported temperatures of growth, most of all on the nitrides, against 79 K for guessing their median. In 11 temperatures of decomposition, many only bounds and none on Cu or Ni, it was off by 264 K (51%; +264 K), or 135 K (26%; +84 K) with graphite, against 66 K. Those figures count as 650 °C the 2 that didn't grow below that, and the 7 that didn't decompose (1 with graphite).", "Against the tabulated enthalpies of 26 whole reactions of 12 precursors (halides, carbonyls and RuO₄), for each molecule of precursor, the mean absolute error was 1.57 eV (47% of the mean size) in rev-vdW-DF2, 1.59 (47%) in r²SCAN+rVV10, 1.94 (57%) in optB88-vdW and 1.76 (52%) in RPBE. Every one was too far uphill in every method, so the methods' spread doesn't show this error. VASP repeated three of them in all but RPBE, and was a further 0.05 to 0.36 eV uphill (2% to 13% of the error). In rev-vdW-DF2, 93 differences between them of over 0.3 eV (5.1 on average) were 15% off, and 95% had the right sign. So rev-vdW-DF2 missed our pass mark (0.5 eV and 15%). For 3 that burn two precursors' ligands, the mean absolute error was 5.53 eV (8.9% of the mean size) in rev-vdW-DF2, 4.46 (7.1%) in r²SCAN+rVV10, 5.67 (9.1%) in optB88-vdW and 4.88 (7.8%) in RPBE. So rev-vdW-DF2 missed our pass mark (the same).", "Against 15 barriers of small molecules on Ru, Rh, Ir and NiAl, derived from measurements (three are those of functionals that match molecular beams, one of them RPBE), the mean absolute error was 0.41 eV (46% of the mean size) in rev-vdW-DF2, 0.50 (55%) in r²SCAN+rVV10, 0.35 (39%) in optB88-vdW and 0.16 (18%) in RPBE. On average rev-vdW-DF2 put the 7 from the gas 0.56 eV (77%) too low, the 5 splittings on the surface 0.29 eV (31%) too low and the 3 recombinations 0.28 eV (22%) too high. In rev-vdW-DF2, 29 differences between them of over 0.2 eV (0.87 on average) were 58% off, and 86% had the right sign. So rev-vdW-DF2 missed our pass mark (0.2 eV and 25%, with differences under 50% off and 85% right in sign). RPBE met it. Trends between faces are barely tested. No measured case had a halogen, a precursor or a large ligand, or was on Mo or a silicide.", "Against 9 binding energies of H, O and small molecules on Ru, Rh and Ir, derived from measurements, the mean absolute error was 0.33 eV (29% of the mean size) in rev-vdW-DF2, 0.49 (43%) in r²SCAN+rVV10, 0.33 (29%) in optB88-vdW and 0.29 (25%) in RPBE. In rev-vdW-DF2, all of them were too strong. RPBE's error is mostly that of NH₃ and two alkanes, which it binds too weakly or not at all. In rev-vdW-DF2, 7 differences between them of over 0.2 eV (0.61 on average) were 25% off, and 100% had the right sign. So rev-vdW-DF2 missed our pass mark (0.2 eV and 25%, with differences under 50% off and 85% right in sign). Trends between faces are barely tested. No measured case had a halogen, a precursor or a large ligand, or was on Mo or a compound."], "this_network": {"fragments": 76, "steps": {"with a saddle": 113, "with no saddle on their lowest proposed path": 1, "with an estimated top": 2, "dropped, since a fragment of theirs falls apart by itself": 2, "left out for want of a value": 1}, "layers": 18, "left_out": ["SiCl* + H* → HCl* + Si*"]}, "how_steps_are_given": "Each functional's list is the reaction energy and the barrier (electronic, in eV), and log10 of the rate constant per second at 200, 300 and 400 °C. All are for the bare face, and count from reactants that lie apart, so crowding changes them. A rate is the constant times each reactant's coverage, and a landing's is for one site at its dose's pressure. The bonds and the prefactor are rev-vdW-DF2's, and the prefactor goes with the electronic barrier at 300 °C. The lists of fastest steps rank only scissions, chosen transfers and desorption, and not additions or most other reverse steps, which may be faster.", "cycle": {"simulation": "rev-vdW-DF2's at 250 °C", "outcome": "unlimited growth, off the film's composition, with solid C favoured; the precursor by itself deposits more if its residues can form HfC", "its last cycle's balance for each Hf atom, to two figures, without traces but with side reactions, which an endless supply of gas can make huge": "0.99 Hf(N(CH3)2)4(g) + 5.6 SiH2Cl2(g) → 0.99 HfSi2(s) + 2 SiHCl3(g) + 3.9 CH3NCH2(g) + 1.6 SiCl2(g) + 0.096 HCN(g) + 5.7 H2(g) + 2 HCl(g)", "route": "One closed route along that cycle's net flows, for one unit of HfSi2. Others run beside it, so its net reaction needn't be the balance.", "net": {"reaction": "Hf(N(CH3)2)4(g) + 6 SiH2Cl2(g) → HfSi2(s) + 4 SiHCl3(g) + 4 CH3NCH2(g) + 6 H2(g)", "electronic energy, and free energy at 200, 300 and 400 °C with each gas at 1 bar, in eV": {"rev-vdW-DF2": [4.43, -0.39, -1.22, -2.07], "r²SCAN+rVV10": [5.06, 0.23, -0.6, -1.45], "optB88-vdW": [4.9, 0.08, -0.75, -1.6], "RPBE": [4.15, -0.68, -1.51, -2.36]}, "agreement": "The functionals agree on the sign at 300 °C, where they differ by up to 0.91 eV, or 89% of its mean size."}, "doses": [{"dose": "Hf(N(CH3)2)4", "sum": "Hf(N(CH3)2)4(g) → Hf(CH3NCH2)(N(CH3)2)* + 2 CH3NCH2(g) + 3/2 H2(g)", "steps": [{"step": "Hf(N(CH3)2)4(g) → Hf(N(CH3)2)4*", "rev-vdW-DF2": [-2.79, 0.0, 3.6, 3.6, 3.6], "r²SCAN+rVV10": [-3.09, 0.0, 3.6, 3.6, 3.6], "optB88-vdW": [-2.88, 0.0, 3.6, 3.6, 3.6], "RPBE": [0.2, 0.2, -10.2, -9.6, -9.1]}, {"step": "Hf(N(CH3)2)4* → Hf(N(CH3)2)3* + N(CH3)2*", "rev-vdW-DF2": [-0.46, 8.5, 9.3, 9.9], "r²SCAN+rVV10": [-0.4, 8.0, 8.9, 9.5], "optB88-vdW": [-0.47, 8.5, 9.3, 9.8], "RPBE": [-1.03, 0.25, 10.5, 11.0, 11.3], "bonds_at_the_saddle": "Hf–N 3.17 Å", "log10_prefactor": 13.1}, {"step": "Hf(N(CH3)2)3* → Hf(N(CH3)2)2* + N(CH3)2*", "rev-vdW-DF2": [0.84, 1.38, -0.5, 2.0, 3.8], "r²SCAN+rVV10": [0.99, 1.57, -2.6, 0.3, 2.4], "optB88-vdW": [0.89, 1.34, -0.1, 2.4, 4.1], "RPBE": [0.78, 1.11, 2.3, 4.4, 5.8], "bonds_at_the_saddle": "Hf–N 3.79 Å", "log10_prefactor": 14.1}, {"step": "Hf(N(CH3)2)2* → Hf(CH3NCH2)(N(CH3)2)* + H*", "rev-vdW-DF2": [0.06, 0.65, 7.2, 8.2, 8.9], "r²SCAN+rVV10": [0.03, 0.69, 6.7, 7.8, 8.5], "optB88-vdW": [0.06, 0.69, 6.8, 7.8, 8.6], "RPBE": [0.14, 0.75, 6.1, 7.3, 8.1], "bonds_at_the_saddle": "C–H 1.56 Å", "log10_prefactor": 13.9}, {"step": "N(CH3)2* → CH3NCH2* + H*", "times": "2", "rev-vdW-DF2": [0.18, 0.87, 4.3, 5.6, 6.6], "r²SCAN+rVV10": [0.19, 0.95, 3.5, 5.0, 6.0], "optB88-vdW": [0.33, 0.95, 3.4, 4.9, 6.0], "RPBE": [0.66, 1.19, 0.9, 2.8, 4.2], "bonds_at_the_saddle": "C–H 1.74 Å", "log10_prefactor": 13.3}, {"step": "CH3NCH2* → CH3NCH2(g)", "times": "2", "rev-vdW-DF2": [1.7, 1.7, 0.5, 3.5, 5.6], "r²SCAN+rVV10": [1.79, 1.79, -0.5, 2.7, 4.9], "optB88-vdW": [1.64, 1.64, 1.0, 4.0, 6.0], "RPBE": [0.64, 0.64, 11.8, 12.8, 13.1], "log10_prefactor": 18.4}, {"step": "2 H* → H2*", "times": "3/2", "rev-vdW-DF2": [0.09, 0.67, 6.5, 7.7, 8.6], "r²SCAN+rVV10": [0.1, 0.71, 6.1, 7.4, 8.3], "optB88-vdW": [0.05, 0.66, 6.6, 7.8, 8.6], "RPBE": [-0.03, 0.62, 7.1, 8.2, 9.0], "bonds_at_the_saddle": "H–H 1.29 Å", "log10_prefactor": 13.6}, {"step": "H2* → H2(g)", "times": "3/2", "rev-vdW-DF2": [0.38, 0.38, 11.0, 11.6, 11.9], "r²SCAN+rVV10": [10.4, 11.1, 11.5], "optB88-vdW": [0.37, 0.37, 11.2, 11.7, 12.1], "RPBE": [0.18, 0.18, 13.0, 13.1, 13.1], "log10_prefactor": 14.9}]}, {"dose": "SiH2Cl2", "sum": "Hf(CH3NCH2)(N(CH3)2)* + 6 SiH2Cl2(g) → HfSi2(s) + 4 SiHCl3(g) + 2 CH3NCH2(g) + 9/2 H2(g)", "steps": [{"step": "Hf(CH3NCH2)(N(CH3)2)* → Hf(N(CH3)2)* + CH3NCH2*", "rev-vdW-DF2": [1.18, 1.65, -3.5, -0.4, 1.8], "r²SCAN+rVV10": [1.4, 1.91, -6.2, -2.7, -0.2], "optB88-vdW": [1.33, 1.68, -3.8, -0.6, 1.6], "RPBE": [1.46, 1.46, -3.0, -0.3, 1.7], "bonds_at_the_saddle": "Hf–N 3.72 Å", "log10_prefactor": 14.1}, {"step": "SiH2Cl2(g) → SiH2Cl2*", "times": "6", "rev-vdW-DF2": [-1.74, 0.0, 4.9, 4.9, 4.8], "r²SCAN+rVV10": [-1.76, 0.0, 4.9, 4.9, 4.8], "optB88-vdW": [-1.7, 0.0, 4.9, 4.9, 4.8], "RPBE": [-0.65, 0.0, 4.9, 4.9, 4.8]}, {"step": "Hf(N(CH3)2)* → Hf(CH3NCH2)* + H*", "rev-vdW-DF2": [0.21, 0.85, 6.1, 7.5, 8.5], "r²SCAN+rVV10": [0.22, 0.9, 5.6, 7.1, 8.1], "optB88-vdW": [0.23, 0.85, 6.2, 7.6, 8.5], "RPBE": [0.03, 0.59, 8.9, 9.8, 10.5], "bonds_at_the_saddle": "C–H 1.64 Å", "log10_prefactor": 15.0}, {"step": "Hf(CH3NCH2)* → Hf* + CH3NCH2*", "rev-vdW-DF2": [1.04, 1.27, -1.5, 0.9, 2.5], "r²SCAN+rVV10": [1.3, 1.51, -4.0, -1.3, 0.7], "optB88-vdW": [1.11, 1.31, -2.0, 0.5, 2.2], "RPBE": [1.51, 1.75, -6.6, -3.4, -1.1], "bonds_at_the_saddle": "Hf–N 3.95 Å", "log10_prefactor": 12.0}, {"step": "SiH2Cl2* → SiH2Cl* + Cl*, with no saddle by assumption", "times": "6", "note": "Many starts of SiH2Cl2* fell apart as they relaxed on the learned potential PET-MAD, so the simulation lets it split and rejoin with no saddle, beside any path that has one. DFT didn't test that.", "reaction_energy_eV": {"rev-vdW-DF2": -0.52, "r²SCAN+rVV10": -0.52, "optB88-vdW": -0.59, "RPBE": -0.63}}, {"step": "CH3NCH2* → CH3NCH2(g)", "times": "2", "values": "as above"}, {"step": "SiH2Cl* → SiHCl* + H*", "times": "6", "rev-vdW-DF2": [0.04, 0.31, 10.2, 10.8, 11.1], "r²SCAN+rVV10": [0.04, 0.3, 10.4, 10.9, 11.2], "optB88-vdW": [0.07, 0.37, 9.6, 10.2, 10.7], "RPBE": [0.07, 0.32, 10.2, 10.7, 11.1], "bonds_at_the_saddle": "Si–H 2.02 Å", "log10_prefactor": 13.5}, {"step": "SiHCl* → SiCl* + H*", "times": "6", "rev-vdW-DF2": [0.19, 0.45, 9.0, 9.8, 10.3], "r²SCAN+rVV10": [0.3, 0.59, 7.6, 8.6, 9.3], "optB88-vdW": [0.22, 8.7, 9.5, 10.0], "RPBE": [0.3, 0.53, 8.2, 9.0, 9.7], "bonds_at_the_saddle": "Si–H 2.13 Å", "log10_prefactor": 13.7}, {"step": "SiCl* → Cl* + Si*", "times": "2", "rev-vdW-DF2": [-0.46, 0.15, 11.3, 11.6, 11.8], "r²SCAN+rVV10": [-0.58, 0.17, 11.1, 11.4, 11.6], "optB88-vdW": [0.18, 11.0, 11.3, 11.5], "RPBE": [-0.55, 0.18, 10.9, 11.3, 11.5], "bonds_at_the_saddle": "Si–Cl 2.59 Å", "log10_prefactor": 12.9}, {"step": "SiCl* + Cl* → SiCl2*", "times": "4", "rev-vdW-DF2": [0.29, 0.39, 8.6, 9.3, 9.8], "r²SCAN+rVV10": [0.3, 7.7, 8.5, 9.2], "optB88-vdW": [0.36, 0.42, 8.2, 9.0, 9.5], "RPBE": [0.42, 0.53, 7.1, 8.1, 8.8], "bonds_at_the_saddle": "Si–Cl 2.88 Å", "log10_prefactor": 12.7}, {"step": "SiCl2* + Cl* → SiCl3*", "times": "4", "rev-vdW-DF2": [0.35, 0.43, 7.8, 8.6, 9.2], "r²SCAN+rVV10": [0.3, 0.42, 7.9, 8.7, 9.2], "optB88-vdW": [0.35, 0.42, 7.9, 8.7, 9.2], "RPBE": [0.27, 0.33, 8.8, 9.4, 9.9], "bonds_at_the_saddle": "Si–Cl 2.87 Å", "log10_prefactor": 12.4}, {"step": "SiCl3* + H* → SiHCl3*", "times": "4", "rev-vdW-DF2": [0.38, 0.38, 8.3, 9.0, 9.5], "r²SCAN+rVV10": [0.31, 0.33, 8.8, 9.4, 9.8], "optB88-vdW": [0.41, 0.42, 7.9, 8.6, 9.2], "RPBE": [0.37, 0.38, 8.4, 9.0, 9.5], "bonds_at_the_saddle": "Si–H 1.78 Å", "log10_prefactor": 12.3}, {"step": "SiHCl3* → SiHCl3(g)", "times": "4", "rev-vdW-DF2": [1.71, 1.71, -1.2, 1.9, 4.0], "r²SCAN+rVV10": [1.72, 1.72, -1.2, 1.8, 4.0], "optB88-vdW": [1.68, 1.68, -0.9, 2.1, 4.2], "RPBE": [0.52, 0.52, 11.5, 12.4, 12.9], "log10_prefactor": 16.9}, {"step": "2 H* → H2*", "times": "9/2", "values": "as above"}, {"step": "H2* → H2(g)", "times": "9/2", "values": "as above"}, {"step": "Hf* → Hf(s)", "reaction_energy_eV": {"rev-vdW-DF2": -1.46, "r²SCAN+rVV10": -1.71, "optB88-vdW": -1.49, "RPBE": -1.51}}, {"step": "1/2 Hf(s) + Si* → 1/2 HfSi2(s)", "times": "2", "reaction_energy_eV": {"rev-vdW-DF2": -0.97, "r²SCAN+rVV10": -1.07, "optB88-vdW": -0.96, "RPBE": -0.96}}]}]}, "competing_reactions": {"fastest_steps_of_each_reactant_and_ligand": {"Hf(N(CH3)2)4*": [{"step": "Hf(N(CH3)2)4* → Hf(N(CH3)2)3* + N(CH3)2*", "values": "as above"}, {"step": "Hf(N(CH3)2)4* → Hf(CH3NCH2)(N(CH3)2)3* + H*", "rev-vdW-DF2": [-0.2, 0.86, 5.5, 6.8, 7.8], "r²SCAN+rVV10": [-0.17, 0.94, 4.6, 6.1, 7.1], "optB88-vdW": [-0.14, 0.92, 4.9, 6.3, 7.3], "RPBE": [-0.02, 0.94, 4.7, 6.1, 7.2], "bonds_at_the_saddle": "C–H 1.65 Å", "log10_prefactor": 14.4}, {"step": "Hf(N(CH3)2)4* + H* → Hf(N(CH3)2)3* + HN(CH3)2*", "note": "Its top is the highest of several saddles.", "rev-vdW-DF2": [-0.87, 1.03, 2.1, 4.0, 5.4], "r²SCAN+rVV10": [-0.91, 1.09, 1.5, 3.6, 5.0], "optB88-vdW": [-0.85, 1.07, 1.7, 3.7, 5.1], "RPBE": [-1.49, 0.96, 2.8, 4.6, 5.9], "bonds_at_the_saddle": "Hf–N 2.37 Å, N–H 1.42 Å", "log10_prefactor": 13.1}, {"step": "Hf(N(CH3)2)4* → Hf(N(CH3)2)4(g)", "rev-vdW-DF2": [2.79, 2.79, -5.1, -0.1, 3.4], "r²SCAN+rVV10": [3.09, 3.09, -8.2, -2.7, 1.2], "optB88-vdW": [2.88, 2.88, -6.0, -0.8, 2.8], "RPBE": [-0.2, 0.0, 13.0, 13.1, 13.1], "log10_prefactor": 24.5}], "SiH2Cl2*": [{"step": "SiH2Cl2* → SiH2Cl* + Cl*, with no saddle by assumption", "values": "as above"}, {"step": "SiH2Cl2* → SiHCl2* + H*", "rev-vdW-DF2": [-0.18, 0.2, 11.5, 11.8, 12.0], "r²SCAN+rVV10": [-0.14, 0.21, 11.4, 11.7, 11.9], "optB88-vdW": [-0.2, 0.22, 11.3, 11.6, 11.9], "RPBE": [-0.15, 0.23, 11.2, 11.6, 11.8], "bonds_at_the_saddle": "Si–H 1.95 Å", "log10_prefactor": 13.6}, {"step": "SiH2Cl2* → SiH2Cl* + Cl*", "rev-vdW-DF2": [-0.52, 0.19, 10.7, 11.0, 11.2], "r²SCAN+rVV10": [-0.52, 0.16, 11.0, 11.3, 11.5], "optB88-vdW": [-0.59, 0.23, 10.3, 10.7, 10.9], "RPBE": [-0.63, 0.09, 11.8, 11.9, 12.0], "bonds_at_the_saddle": "Cl–Si 2.64 Å", "log10_prefactor": 12.7}, {"step": "SiH2Cl2* → SiH2Cl2(g)", "rev-vdW-DF2": [1.74, 1.74, -1.2, 1.9, 4.0], "r²SCAN+rVV10": [1.76, 1.76, -1.4, 1.7, 3.9], "optB88-vdW": [1.7, 1.7, -0.8, 2.2, 4.3], "RPBE": [0.65, 0.65, 10.4, 11.5, 12.2], "log10_prefactor": 17.2}], "N(CH3)2*": [{"step": "N(CH3)2* → CH3NCH2* + H*", "values": "as above"}]}, "the_precursor_alone": {"about": "One dose and purge of the precursor on the clean face at 400 °C, in rev-vdW-DF2's simulation.", "gases_given_off_less_taken_up_per_nm2": {"H2(g)": 16, "CH3NCH2(g)": 8.3, "Hf(N(CH3)2)4(g)": -3.2, "HCN(g)": 2.5, "HN(CH3)2(g)": 0.074, "C2H2(g)": 0.025}, "left_on_each_nm2": {"C2*": 3.3, "N*": 2.1}, "one_of_its_routes": "2 HfSi(s) + Hf(N(CH3)2)4(g) → Hf3Si2(s) + 4 CH3NCH2(g) + 2 H2(g)", "steps": [{"step": "Hf(N(CH3)2)4(g) → Hf(N(CH3)2)4*", "values": "as above"}, {"step": "Hf(N(CH3)2)4* → Hf(N(CH3)2)3* + N(CH3)2*", "values": "as above"}, {"step": "Hf(N(CH3)2)3* → Hf(N(CH3)2)2* + N(CH3)2*", "values": "as above"}, {"step": "Hf(N(CH3)2)2* → Hf(CH3NCH2)(N(CH3)2)* + H*", "values": "as above"}, {"step": "Hf(CH3NCH2)(N(CH3)2)* → Hf(N(CH3)2)* + CH3NCH2*", "values": "as above"}, {"step": "Hf(N(CH3)2)* → Hf(CH3NCH2)* + H*", "values": "as above"}, {"step": "Hf(CH3NCH2)* → Hf* + CH3NCH2*", "values": "as above"}, {"step": "N(CH3)2* → CH3NCH2* + H*", "times": "2", "values": "as above"}, {"step": "CH3NCH2* → CH3NCH2(g)", "times": "4", "values": "as above"}, {"step": "2 H* → H2*", "times": "2", "values": "as above"}, {"step": "H2* → H2(g)", "times": "2", "values": "as above"}, {"step": "Hf* → Hf(s)", "values": "as above"}, {"step": "3 HfSi(s) → Hf3Si2(s) + Si*", "times": "2/3", "reaction_energy_eV": {"rev-vdW-DF2": 1.0, "r²SCAN+rVV10": 1.15, "optB88-vdW": 0.97, "RPBE": 1.0}}, {"step": "1/2 Hf(s) + Si* → 1/2 HfSi2(s)", "times": "2", "values": "as above"}, {"step": "3/4 HfSi2(s) → 1/4 Hf3Si2(s) + Si*", "times": "4/3", "reaction_energy_eV": {"rev-vdW-DF2": 0.41, "r²SCAN+rVV10": 0.43, "optB88-vdW": 0.4, "RPBE": 0.39}}]}, "by_thermodynamics": {"about": "Each reactant's most favourable overall reaction by itself or with the film, whatever its rate, among the calculated solids and this network's gases, by rev-vdW-DF2's free energy at 300 °C.", "Hf(N(CH3)2)4": {"reaction": "22 HfSi(s) + Hf(N(CH3)2)4(g) → 11 HfSi2(s) + 8 HfC(s) + 4 HfN(s) + 12 H2(g)", "electronic energy, and free energy at 200, 300 and 400 °C with each gas at 1 bar, in eV": {"rev-vdW-DF2": [-8.68, -17.32, -18.51, -19.75], "r²SCAN+rVV10": [-7.65, -16.3, -17.49, -18.73], "optB88-vdW": [-9.53, -18.18, -19.36, -20.61], "RPBE": [-3.01, -11.66, -12.85, -14.09]}, "agreement": "The functionals agree on the sign at 300 °C, where they differ by up to 6.51 eV, or 38% of its mean size."}, "SiH2Cl2": {"reaction": "2 HfSi(s) + SiH2Cl2(g) → 3/2 HfSi2(s) + 1/2 HfCl4(g) + H2(g)", "electronic energy, and free energy at 200, 300 and 400 °C with each gas at 1 bar, in eV": {"rev-vdW-DF2": [-0.73, -1.0, -1.05, -1.1], "r²SCAN+rVV10": [-0.57, -0.84, -0.89, -0.94], "optB88-vdW": [-0.7, -0.97, -1.02, -1.07], "RPBE": [-0.59, -0.87, -0.92, -0.97]}, "agreement": "The functionals agree on the sign at 300 °C, where they differ by up to 0.16 eV, or 16% of its mean size."}}, "decomposition_in_the_gas": {"method": "Single points in Gaussian bases in our DFT code, on PBE0-D3(BJ) structures, for the single steps that a search with the learned potential OrbMol-v2 found likeliest. Saddles have transition-state theory's rates, and bonds that break without one a ceiling, from rejoining at every collision. The rates are for 10 Pa of the vapour in 100 Pa of N2, and are forward ones alone, so less is lost where the products rejoin. Surfaces, chains and routes of several steps aren't counted, and can be far faster. Against 5 measured rates of silanes' and aluminium alkyls' eliminations at high pressure, the rates were off by a mean factor of 18.1 in ωB97M-V, 19.8 in PBE0-D3(BJ) and 86.0 in r²SCAN-D4. As free-energy barriers, in ωB97M-V, 8 differences between them of over 0.2 eV (0.68 on average) were 29% off, and 100% had the right sign. So ωB97M-V missed our pass mark (tenfold, with differences under 50% off and 85% right in sign). No transition metal's rate was checked, nor the slowing at low pressure. These rates aren't in the simulation.", "Hf(N(CH3)2)4": {"fastest_at_400_°C": "Hf(N(CH3)2)4 → HfH(N(CH3)2)3 + CH3NCH2", "log10 of the calculated channels' forward rate per second at 200, 300 and 400 °C": {"ωB97M-V": [-6.4, -2.9, -0.3], "PBE0-D3(BJ)": [-7.8, -3.7, -0.5], "r²SCAN-D4": [-6.8, -3.3, -0.6], "ωB97M(2)": [-6.7, -3.2, -0.6]}}, "SiH2Cl2": {"fastest_at_400_°C": "SiH2Cl2 → SiHCl + HCl", "log10 of the calculated channels' forward rate per second at 200, 300 and 400 °C": {"ωB97M-V": [-18.9, -13.3, -9.4], "PBE0-D3(BJ)": [-17.4, -12.1, -8.4], "r²SCAN-D4": [-18.2, -12.7, -8.9], "ωB97M(2)": [-19.7, -14.0, -10.0], "CCSD(T)": [-19.3, -13.6, -9.7]}}}}, "simulated_growth": {"about": "Simulated every 25 °C. Growth is the metal's atoms a nm² in the last cycle, and counts from 0.15. It's unlimited, as in chemical vapour deposition, if it's over 30 or if a dose of the precursor by itself still deposits over a quarter as much after 200 to 1,900 s of it, on the shared steps, which lack any traps or routes that this cycle's add. That deposit may then still be changing, by tenfold or more. What one reactant deposits otherwise is named at about that share, and etching is a net loss of the metal. Such rates assume an endless supply of gas. Self-limited growth needn't be saturated, since the cycle may clear the residues that stop a reactant by itself. A window is where growth is self-limited, the metal's share of the deposit is within 9 at.% of the film's, the precursor doesn't go on depositing with its residues, and no foreign solid is named. One is named only if it's favoured at the end of every dose (in unlimited growth, of the precursor's), among the elements and the incomplete set of compounds, nearly all binary, that were calculated. The face also has to hold over one atom a nm² of each of its foreign elements, even if only in whole ligands, so a solid may be favoured within a window too. Of several, the one that gains most for each of its atoms is named, though another may be more stable. All four functionals put every checked deposition from a halide, a carbonyl or RuO4 too far uphill, by about half of its enthalpy's mean size, so a lack of growth, or etching, may be false even where they agree.", "doubt": "Any metal from the precursor by itself grows at this compound face's rates, though it would soon cover the face, so such growth may be false. The precursor's carbon has no sink in the model's main runs, so any that stays shuts the face, and limits the growth by assumption. A lack of deposition by the precursor alone, or a window's upper end, is therefore no sign that it's stable. In the other limit, if its carbon can also become graphite with no barrier, which may be too easy, the precursor alone first goes on depositing at 250 °C in rev-vdW-DF2. Only bare C atoms and chains become graphite, so any other fragments can jam the face, and delay that by over 100 K. ", "rev-vdW-DF2": {"outcomes": {"50 °C": "no growth of HfSi, with solid SiC favoured", "75 °C": "no growth of HfSi, with solid C favoured", "100 to 200 °C": "no growth of HfSi, with solid SiC favoured", "225 °C": "no growth of HfSi, with solid C favoured", "250 °C": "unlimited growth, off the film's composition, with solid C favoured; the precursor by itself deposits more if its residues can form HfC", "275 °C": "no growth of HfSi, with solid C favoured; the precursor by itself deposits more if its residues can form HfC", "300 to 325 °C": "no growth of HfSi, with solid C favoured", "350 °C": "no growth of HfSi, with solid C favoured; the precursor by itself deposits more if its residues can form HfC", "375 to 500 °C": "no growth of HfSi, with solid C favoured", "525 to 650 °C": "no growth of HfSi, with solid SiC favoured"}, "°C": [100, 150, 200, 250, 300, 350, 400], "Hf in a cycle": [0, 0, 0.014, 0.2, 0.058, 0.03, 0.014], "Si in a cycle": [0, 0, 0.028, 0.4, 0.12, 0.06, 0.028], "Hf from the precursor alone, with no sink for its carbon": [0, 0, 0, 0.14, 0.027, 0.02, 0.011], "the same if its residues can form solids": [0, 0, 0, 0.2, 0.12, 0.23, 0.027], "Hf from the precursor alone, if its residues can form solids, and its carbon graphite, with no barrier": [0, 0, 0, 0.21, 3.3, 24, 200], "still_changing_in_the_last_cycle": "250 to 300 and 450 to 500 °C", "earlier_cycles_that_did_grow_where_the_last_doesn't,_if_ten_or_more": {"275 °C": 18}, "C left in broken ligands by its first dose": [1.4, 1.1, 3.7, 4.4, 6.0, 6.6, 6.6], "at_225_°C_where_the_cycles_give_no_growth": {"left_on_each_nm2": {"Si*": 15, "Hf(CH3NCH2)(N(CH3)2)*": 1.7, "C2*": 0.76}, "most_limiting_step": "Hf(CH3NCH2)(N(CH3)2)* → Hf(N(CH3)2)* + CH3NCH2*, in the dose and purge of SiH2Cl2. Its barrier on the bare face is 1.65 eV. Made ten times faster both ways, it raises the growth a few cycles later from 0.099 to 0.41, the most of 22 tried that pile up no residue. Over the last 20 of 200 more cycles the mean growth is 0.31 with that haste, and 0.089 without."}}, "r²SCAN+rVV10": {"outcomes": {"50 to 275 °C": "no growth of HfSi, with solid SiC favoured", "300 to 350 °C": "no growth of HfSi, with solid C favoured", "375 to 400 °C": "no growth of HfSi, with solid SiC favoured", "425 to 550 °C": "no growth of HfSi, with solid C favoured", "575 to 650 °C": "no growth of HfSi, with solid SiC favoured"}, "°C": [100, 150, 200, 250, 300, 350, 400], "Hf in a cycle": [0, 0, 0, 0, 0.075, 0.038, 0.021], "Si in a cycle": [0, 0, 0, 0, 0.15, 0.076, 0.041], "Hf from the precursor alone, with no sink for its carbon": [0, 0, 0, 0, 0.03, 0.022, 0.021], "the same if its residues can form solids": [0, 0, 0, 0, 0.03, 0.1, 0.044], "Hf from the precursor alone, if its residues can form solids, and its carbon graphite, with no barrier": [0, 0, 0, 0, 0.031, 0.53, 4.4], "still_changing_in_the_last_cycle": "325 to 375 and 500 to 600 °C", "earlier_cycles_that_did_grow_where_the_last_doesn't,_if_ten_or_more": {"325 °C": 15}, "C left in broken ligands by its first dose": [0.93, 0.89, 0.3, 2.3, 4.3, 4.9, 6.3], "at_400_°C_where_the_cycles_give_no_growth": {"left_on_each_nm2": {"Si*": 15, "C2*": 3.6, "N*": 2.6}, "most_limiting_step": "Hf(N(CH3)2)4* → Hf(N(CH3)2)3* + N(CH3)2*, in the dose and purge of Hf(N(CH3)2)4. Its barrier on the bare face is 0.48 eV. Made ten times faster both ways, it raises the growth a few cycles later from 0.02 to 0.19, the most of 27 tried that pile up no residue. Over the last 20 of 200 more cycles the mean growth is 0.22 with that haste, and 0.015 without."}}, "optB88-vdW": {"outcomes": {"50 to 200 °C": "no growth of HfSi, with solid SiC favoured", "225 °C": "no growth of HfSi, with solid C favoured", "250 °C": "unlimited growth, off the film's composition, with solid C favoured", "275 to 650 °C": "unlimited growth, off the film's composition, with solid C favoured; the precursor by itself deposits more if its residues can form HfC"}, "°C": [100, 150, 200, 250, 300, 350, 400], "Hf in a cycle": [0, 0, 0.0051, 0.2, 0.56, 0.56, 0.36], "Si in a cycle": [0, 0, 0.01, 0.41, 1.1, 1.1, 0.73], "Hf from the precursor alone, with no sink for its carbon": [0, 0, 0, 0.069, 0.2, 0.25, 0.29], "the same if its residues can form solids": [0, 0, 0, 0.082, 0.98, 0.87, 3.2], "Hf from the precursor alone, if its residues can form solids, and its carbon graphite, with no barrier": [0, 0, 0, 0.077, 0.79, 12, 100], "still_changing_in_the_last_cycle": "275 to 325 °C", "C left in broken ligands by its first dose": [0.33, 0.28, 3.1, 4.3, 5.6, 6.5, 6.6], "at_225_°C_where_the_cycles_give_no_growth": {"left_on_each_nm2": {"Si*": 15, "Hf(CH3NCH2)(N(CH3)2)*": 1.7, "C2*": 0.71, "N*": 0.59}, "most_limiting_step": "Hf(CH3NCH2)(N(CH3)2)* → Hf(N(CH3)2)* + CH3NCH2*, in the dose and purge of SiH2Cl2. Its barrier on the bare face is 1.68 eV. Made ten times faster both ways, it raises the growth a few cycles later from 0.038 to 0.14, the most of 27 tried that pile up no residue. Over the last 20 of 200 more cycles the mean growth is 0.13 with that haste, and 0.036 without."}}, "RPBE": {"outcomes": {"50 to 650 °C": "no growth of HfSi"}, "°C": [100, 150, 200, 250, 300, 350, 400], "Hf in a cycle": [0, 0, 0, 0, 0, 0, 0], "Si in a cycle": [0, 0, 0, 0, 0, 0, 0], "Hf from the precursor alone, with no sink for its carbon": [0, 0, 0, 0, 0, 0, 0], "Hf from the precursor alone, if its residues can form solids, and its carbon graphite, with no barrier": [0, 0, 0, 0, 0, 0, 0], "C left in broken ligands by its first dose": [0, 0, 0, 0, 0, 0, 0], "at_400_°C_where_the_cycles_give_no_growth": {"left_on_each_nm2": {"Si*": 15}}}, "rev-vdW-DF2, if every adsorbate crowds every other": {"50 °C": "no growth of HfSi, with solid SiC favoured", "75 to 200 °C": "no growth of HfSi, with solid C favoured", "225 to 250 °C": "no growth of HfSi", "275 to 325 °C": "no growth of HfSi, with solid Si3N4 favoured; the precursor by itself deposits more if its residues can form Hf3N4", "350 to 425 °C": "no growth of HfSi, with solid Si3N4 favoured; the precursor by itself deposits more if its residues can form HfC", "450 to 500 °C": "no growth of HfSi; the precursor by itself deposits more if its residues can form HfC", "525 to 625 °C": "no growth of HfSi", "650 °C": "no growth of HfSi; the precursor by itself deposits more if its residues can form HfC"}, "rev-vdW-DF2, if a metal atom can join or leave the film with one halogen, as at a kink": {"50 °C": "no growth of HfSi, with solid SiC favoured", "75 °C": "no growth of HfSi, with solid C favoured", "100 to 200 °C": "no growth of HfSi, with solid SiC favoured", "225 °C": "no growth of HfSi, with solid C favoured", "250 °C": "unlimited growth, off the film's composition, with solid C favoured; the precursor by itself deposits more if its residues can form HfC", "275 °C": "no growth of HfSi, with solid C favoured; the precursor by itself deposits more if its residues can form HfC", "300 to 325 °C": "no growth of HfSi, with solid C favoured", "350 °C": "no growth of HfSi, with solid C favoured; the precursor by itself deposits more if its residues can form HfC", "375 to 500 °C": "no growth of HfSi, with solid C favoured", "525 to 650 °C": "no growth of HfSi, with solid SiC favoured"}}, "one_simulated_cycle": {"about": "Cycle 100 of rev-vdW-DF2's simulation at 250 °C, on each nm². Only the largest amounts are given.", "doses": [{"dose": "Hf(N(CH3)2)4", "gases_given_off_less_taken_up": {"CH3NCH2(g)": 0.52, "H2(g)": 0.35, "Hf(N(CH3)2)4(g)": -0.2, "HCN(g)": 0.0095}, "left_after_its_purge": {"Si*": 15, "C2*": 3.0, "N*": 2.1, "Hf(CH3NCH2)(N(CH3)2)*": 0.59}, "change_in_solids": {"HfSi(s)": 0.11, "HfSi2(s)": -0.052}}, {"dose": "SiH2Cl2", "gases_given_off_less_taken_up": {"SiH2Cl2(g)": -1.1, "H2(g)": 0.79, "HCl(g)": 0.4, "SiHCl3(g)": 0.39, "SiCl2(g)": 0.32, "CH3NCH2(g)": 0.25, "HCN(g)": 0.0096}, "left_after_its_purge": {"Si*": 15, "C2*": 3.0, "N*": 2.1, "Hf(CH3NCH2)(N(CH3)2)*": 0.46}, "change_in_solids": {"HfSi2(s)": 0.25, "HfSi(s)": -0.11}}], "atoms_still_piling_up_in_each_cycle": {"C": 0.0088}}, "simulated_window_up_to_400_°C": {"rev-vdW-DF2": "none", "r²SCAN+rVV10": "none", "optB88-vdW": "none", "RPBE": "none", "agreement": "No functional has one.", "rev-vdW-DF2, if every adsorbate crowds every other": "none", "rev-vdW-DF2, if the steps whose tops weren't found have no barrier": "none", "rev-vdW-DF2, if a metal atom can join or leave the film with one halogen, as at a kink": "none"}}